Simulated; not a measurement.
{"material": "amorphous Hf₃₉Al₃₄Si₂₇ oxide", "family": "amorphous high-κ oxides", "design": {"base": "Hf", "second": "Al", "second_percent": 34, "third": "Si", "third_percent": 27, "fourth": null, "fourth_percent": 0, "nitrogen": 0}, "nominal_atomic_percent": {"Al": 12.01, "Hf": 13.78, "O": 64.66, "Si": 9.54}, "method": "One cell of this glass, which learned potentials quenched from the melt and DFT then relaxed. One cell's values scatter about the glass's. Springs kept the hot anions from pairing. So fast a quench leaves more disorder than a real glass has, and the composition may really crystallise or unmix. VASP then calculated the cells in r²SCAN+rVV10 at one k-point, without spin. A cell counts as relaxed if no force is over 0.15 eV/Å. A learned potential proposes how the ions follow a strain or a field, and directions in which it slides are pinned. That can leave one cell's modulus a fifth too high. The moduli are Voigt's averages, an upper bound. Neighbours are counted within 1.32 times the cation's usual distance to its three nearest anions, and their means are over the cations. The mean bond length averages each kind of bond's median. The formation energy is from the elements' crystals and molecules, whose runs had their own cutoff and k-meshes, with no correction. The electrons' responses are plain r²SCAN's. The spectrum is of independent electrons on a finer mesh, with the empty bands raised by HSE06's shift. Tauc's line is fitted where α is 30,000 to 200,000 per cm, and no gap is given where it ends well below the cells' lowest transitions. The index is at 633 nm, from ε∞ in a finite field, with that spectrum's dispersion.", "check_against_measurements": {"summary": "Against measurements on dense films and bulk glasses of oxides and oxynitrides, this method's mean error, and its root-mean-square error in a change, were: density 1% low and 5% (45 cases); Young's modulus 18% low and 21% (29 cases); index 1% high and 3% (34 cases); dielectric constant κ 3% low and 37% (76 cases); Tauc gap 13% low and 23% (31 cases, and 1 with no value). Over amorphous materials of all sorts, they were 1% high and 2% for 50 bond lengths, and 1% high and 13% for 53 coordination numbers. No formation energy or thermal conductivity was compared.", "properties": {"density": {"bar": "met", "least_change_taken_as_resolved": "12%"}, "Young's modulus": {"bar": "missed, with an error in a change of 21% (23% among films), against a bar of 11% and 64% for predicting no change", "least_change_taken_as_resolved": "26%"}, "refractive index": {"bar": "missed, with an error in a change of 4.1% among films, against a bar of 3.5% and 19% for predicting no change", "least_change_taken_as_resolved": "7%"}, "dielectric constant κ": {"bar": "missed, with an error in a change of 37% (45% among films), against a bar of 15% and 90% for predicting no change", "least_change_taken_as_resolved": "57%"}, "Tauc gap": {"bar": "missed, with an error in a change of 23%, against a bar of 9% and 39% for predicting no change", "least_change_taken_as_resolved": "26%"}, "mean bond length": {"bar": "missed, with an error in a change of 2.7% among films, against a bar of 2% and 22% for predicting no change", "least_change_taken_as_resolved": "4%"}, "mean coordination number": {"bar": "missed, with an error in a change of 13% (15% among films), against a bar of 10% and 69% for predicting no change", "least_change_taken_as_resolved": "17%"}}}, "atoms_in_the_cell": {"Al": 12, "Hf": 14, "O": 64, "Si": 9}, "density_g_per_cm3": 5.587, "youngs_modulus_gpa": 105.673, "mean_coordination": 5.029, "mean_bond_length_angstrom": 1.914, "formation_energy_ev_per_atom": -3.335, "static_dielectric_constant": 10.665, "refractive_index": 1.794, "tauc_gap_ev": 5.84, "bulk_modulus_gpa": 79.361, "shear_modulus_gpa": 41.34, "electronic_dielectric_constant": 3.153, "hse06_gap_between_levels_at_gamma_ev": 5.561, "failures": [], "structure_from_the_learned_potential": {"cubic_cell_side_angstrom": 10.705, "positions_angstrom": {"Al": [[5.023, 5.453, 10.494], [1.511, 4.283, 4.975], [3.338, 10.597, 0.707], [1.689, 8.654, 3.345], [2.871, 5.009, 2.11], [6.716, 9.492, 2.566], [4.096, 7.914, 8.993], [6.074, 4.113, 2.283], [10.393, 7.272, 5.749], [2.352, 6.396, 6.832], [5.693, 6.692, 7.394], [8.508, 7.856, 8.411]], "Hf": [[1.315, 9.869, 6.839], [2.525, 3.476, 7.954], [8.481, 5.097, 0.16], [7.568, 9.535, 6.066], [4.72, 4.725, 4.849], [1.78, 1.241, 3.48], [0.087, 5.941, 3.018], [0.024, 10.611, 0.922], [0.708, 3.542, 0.448], [7.887, 4.893, 5.353], [9.777, 10.306, 4.202], [9.337, 2.561, 2.958], [10.554, 5.069, 7.85], [9.637, 2.249, 6.25]], "O": [[9.096, 0.558, 2.517], [1.974, 7.801, 1.851], [5.047, 9.284, 8.464], [7.35, 2.71, 2.171], [0.754, 5.73, 5.939], [3.034, 8.744, 4.413], [2.744, 3.396, 1.143], [3.075, 4.763, 6.145], [0.353, 7.718, 4.033], [10.051, 8.808, 0.462], [8.611, 9.656, 8.35], [7.718, 3.996, 9.444], [7.563, 8.569, 1.399], [7.022, 1.63, 10.324], [7.737, 9.501, 4.086], [5.39, 6.603, 9.226], [0.804, 3.267, 6.743], [6.19, 5.329, 6.427], [2.08, 5.478, 3.659], [5.32, 9.032, 5.762], [10.61, 4.129, 3.831], [0.546, 1.956, 1.863], [3.18, 10.287, 6.996], [1.831, 5.393, 8.259], [5.77, 0.467, 6.731], [1.706, 10.409, 0.092], [1.151, 5.252, 1.374], [6.197, 2.697, 7.928], [2.591, 7.587, 9.789], [1.145, 10.488, 5.062], [8.416, 3.001, 4.772], [1.299, 7.925, 6.742], [2.372, 2.841, 4.364], [1.497, 2.844, 9.475], [6.449, 5.136, 0.84], [9.692, 0.758, 10.163], [9.271, 6.515, 1.613], [6.679, 4.823, 3.789], [5.348, 8.65, 3.142], [8.531, 1.703, 8.154], [3.782, 6.187, 0.919], [9.022, 4.082, 6.946], [4.415, 4.483, 2.874], [3.777, 2.126, 7.317], [5.42, 2.869, 5.399], [9.487, 3.804, 1.314], [10.673, 0.486, 7.656], [6.233, 0.271, 1.793], [3.89, 1.255, 10.42], [9.141, 6.273, 4.787], [4.056, 8.956, 0.547], [9.542, 8.897, 5.854], [4.644, 6.7, 4.778], [8.384, 7.118, 10.034], [7.137, 7.784, 7.274], [10.233, 4.79, 9.804], [0.647, 10.027, 2.816], [5.253, 2.745, 1.203], [3.921, 7.161, 7.33], [4.226, 3.955, 9.805], [10.467, 1.584, 4.444], [8.595, 0.522, 5.814], [9.7, 6.858, 7.576], [3.151, 0.464, 2.375]], "Si": [[3.02, 7.695, 0.644], [6.536, 1.67, 1.174], [8.817, 7.878, 0.784], [7.343, 2.523, 9.007], [3.925, 2.756, 0.208], [4.549, 8.25, 4.43], [5.28, 2.078, 6.765], [4.72, 9.931, 7.047], [9.393, 0.357, 8.666]]}}, "structure_relaxed_by_dft": {"cubic_cell_side_angstrom": 10.68, "positions_angstrom": {"Al": [[5.016, 5.447, 10.463], [1.501, 4.265, 4.981], [3.342, 10.565, 0.694], [1.682, 8.639, 3.346], [2.852, 5.006, 2.104], [6.693, 9.461, 2.558], [4.101, 7.928, 8.994], [6.064, 4.107, 2.272], [10.362, 7.255, 5.751], [2.347, 6.394, 6.834], [5.667, 6.675, 7.362], [8.485, 7.843, 8.384]], "Hf": [[1.299, 9.845, 6.844], [2.542, 3.479, 7.951], [8.472, 5.094, 0.163], [7.526, 9.52, 6.037], [4.68, 4.693, 4.827], [1.793, 1.238, 3.496], [0.067, 5.92, 3.045], [0.032, 10.614, 0.929], [0.702, 3.539, 0.454], [7.853, 4.868, 5.353], [9.755, 10.267, 4.199], [9.319, 2.545, 2.953], [10.53, 5.045, 7.826], [9.621, 2.24, 6.228]], "O": [[9.07, 0.546, 2.51], [1.975, 7.797, 1.853], [5.06, 9.283, 8.448], [7.338, 2.705, 2.153], [0.753, 5.716, 5.929], [3.021, 8.701, 4.416], [2.733, 3.391, 1.136], [3.074, 4.761, 6.155], [0.338, 7.712, 4.03], [10.032, 8.815, 0.451], [8.606, 9.636, 8.364], [7.7, 3.98, 9.434], [7.546, 8.556, 1.385], [6.992, 1.602, 10.292], [7.714, 9.461, 4.069], [5.379, 6.594, 9.197], [0.803, 3.263, 6.726], [6.156, 5.29, 6.423], [2.082, 5.471, 3.665], [5.307, 9.016, 5.736], [10.611, 4.092, 3.851], [0.548, 1.95, 1.866], [3.166, 10.255, 6.989], [1.827, 5.385, 8.258], [5.767, 0.465, 6.694], [1.71, 10.384, 0.082], [1.143, 5.243, 1.384], [6.162, 2.698, 7.91], [2.572, 7.574, 9.752], [1.16, 10.448, 5.058], [8.4, 2.988, 4.752], [1.28, 7.904, 6.736], [2.409, 2.846, 4.367], [1.499, 2.833, 9.458], [6.438, 5.129, 0.831], [9.691, 0.816, 10.143], [9.267, 6.519, 1.613], [6.664, 4.806, 3.776], [5.321, 8.614, 3.115], [8.489, 1.693, 8.124], [3.76, 6.167, 0.903], [8.987, 4.061, 6.94], [4.405, 4.479, 2.846], [3.762, 2.119, 7.261], [5.438, 2.852, 5.355], [9.475, 3.834, 1.355], [10.639, 0.514, 7.625], [6.196, 0.272, 1.814], [3.885, 1.246, 10.382], [9.129, 6.233, 4.765], [4.061, 8.924, 0.505], [9.516, 8.876, 5.852], [4.659, 6.673, 4.784], [8.371, 7.098, 10.005], [7.119, 7.766, 7.244], [10.207, 4.757, 9.785], [0.655, 10.014, 2.811], [5.236, 2.743, 1.194], [3.909, 7.172, 7.319], [4.213, 3.951, 9.769], [10.463, 1.563, 4.432], [8.578, 0.516, 5.788], [9.661, 6.826, 7.549], [3.142, 0.452, 2.362]], "Si": [[3.002, 7.674, 0.634], [6.514, 1.66, 1.17], [8.806, 7.871, 0.771], [7.311, 2.512, 8.984], [3.909, 2.747, 0.197], [4.54, 8.217, 4.418], [5.272, 2.071, 6.729], [4.709, 9.91, 7.029], [9.371, 0.374, 8.655]]}}, "run_times": ["melt and quench on the learned potential PET-MAD-S 1.6 (with VASP's single points, to correct its pressure), 6 runs (99 to 102 atoms): 6,218 to 6,604 s each on 4 vCPUs (AMD EPYC).", "r²SCAN+rVV10 relaxation in VASP, 6 runs (99 to 102 atoms): 221 to 471 s each on 16 vCPUs (AMD EPYC, Intel Xeon).", "r²SCAN response to a field in VASP, 4 runs (99 to 102 atoms): 772 to 1,928 s each on 16 vCPUs (AMD EPYC, Intel Xeon).", "r²SCAN+rVV10 force constants in VASP, 4 runs (99 to 102 atoms): 394 to 678 s each on 16 vCPUs (AMD EPYC, Intel Xeon).", "r²SCAN+rVV10 elastic constants in VASP, 6 runs (99 to 102 atoms): 694 to 1,423 s each on 16 vCPUs (AMD EPYC, Intel Xeon).", "HSE06 levels in VASP, 4 runs (99 to 102 atoms): 141 to 154 s each on 16 vCPUs (AMD EPYC, Intel Xeon).", "r²SCAN optical spectrum in VASP, 4 runs (99 to 102 atoms): 380 to 671 s each on 16 vCPUs (AMD EPYC, Intel Xeon).", "r²SCAN response to a field in VASP (again, by damped steps, as the Born charges had missed their sum rule) (99 atoms): 1,523 s on 16 vCPUs (AMD EPYC)."]}